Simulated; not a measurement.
{"formula": "Na3Si17", "space_group": "Fd-3m", "property": "relaxed structure and ground state", "method": {"name": "PBE", "program": "dft", "in_general": "The crystal is relaxed with density functional theory in a plane-wave PAW code, using PBE, a GGA functional, with spin. DFT starts from a learned potential's guess (PET-MAD or PET-OMat) where that lies near the starting structure, and from the starting structure too where the guess goes far. A few collinear magnetic orders are tried wherever a moment survives, and the relaxation keeps the starting symmetry unless such an order lowers it. All this is at 0 K, for perfectly ordered crystals, without zero-point energy, spin–orbit coupling, a Hubbard U or long-range dispersion forces."}, "structure": {"origin_choice": 2, "cell": {"a": 14.785}, "sites": [["Na", "8a", 0.125, 0.125, 0.125], ["Na", "16d", 0.5, 0.5, 0.5], ["Si", "8b", 0.375, 0.375, 0.375], ["Si", "32e", 0.282, 0.282, 0.282], ["Si", "96g", 0.0674, 0.0674, 0.8712]], "relaxed_in": "PBE", "starting_structure": "a measured one from the Crystallography Open Database", "before_relaxation": {"space_group": "Fd-3m", "origin_choice": 2, "cell": {"a": 14.716}, "sites": [["Na", "8a", 0.125, 0.125, 0.125], ["Na", "16d", 0.5, 0.5, 0.5], ["Si", "8b", 0.375, 0.375, 0.375], ["Si", "32e", 0.282, 0.282, 0.282], ["Si", "96g", 0.0674, 0.0674, 0.8712]]}}, "values": {"volume_Å3_per_atom": 20.2, "density_g_per_cm3": 2.25, "formation_energy_eV_per_atom": -0.005, "band_gap_eV": 0.0, "magnetic_order": "none"}, "measured": ["Measured at an unlisted temperature: a = 14.716 Å (Stefanoski et al., Crystal Growth & Design, 2013; COD 4507227). The relaxed volume is 1.4% larger. In the measured cell, the relaxed fractional coordinates put every atom within 0.01 Å of its measured place."], "notes_on_the_results": {"notes": ["Relaxed Na₃Si₁₇: space group Fd-3m, 40 atoms in the primitive cell, 20.20 Å³ per atom, 2.25 g/cm³", "Neighbours: Na1 has 28 Si (12 at 3.94 and 16 at 4.02 Å). Na2 has 20 Si (2 at 3.20, 6 at 3.29 and 12 at 3.39 Å). Si1 has 4 Si at 2.38 Å and 4 Na at 3.20 Å. Si2 has 4 Si at 2.38 Å and 3 Na at 3.29 Å. Si3 has 4 Si (2 at 2.37, 1 at 2.38 and 1 at 2.41 Å) and 2 Na at 3.39 Å [2 more Na at 3.94 to 4.02 Å].", "Formation energy: −0.005 eV per atom, from bcc Na (space group Im-3m) and Si (space group Fd-3m).", "Magnetism: no moments survive from a start with parallel spins.", "Band gap (PBE): none, so it is a metal. Its Fermi level lies about 0.8 eV above a gap of about 0.8 eV, with 6 electrons between them for every 40 atoms. The density of states at the Fermi level, averaged over about 0.1 eV, is 0.30 per eV per atom."]}, "run_times": {"this_calculation": ["The learned potential PET-MAD, first guess at the structure, which DFT may not use (40 atoms): 10 s on 4 vCPUs (Intel Xeon).", "PBE single point, 2 runs (40 atoms): 18 s (4×4×4 k-mesh, light settings) and 33 s (16 k-points, spin-polarised) on 4 vCPUs (Intel Xeon).", "PBE single point (40 atoms, 4×4×4 k-mesh, spin-polarised, light settings): 6 s on 16 vCPUs (AMD EPYC).", "PBE relaxation, 2 runs (40 atoms): 12 s (4×4×4 k-mesh, 5 steps) and 12 s (5×5×5 k-mesh, 4 steps) on 16 vCPUs.", "PBE single point with band energies (40 atoms, 4×4×4 k-mesh, bands at 32 k-points): 10 s on 16 vCPUs (AMD EPYC).", "Together these used 15 vCPU-minutes."]}}